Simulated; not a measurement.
{"formula": "ScNbO4", "space_group": "Pnc2", "property": "spin–orbit splittings at the band edges", "method": {"name": "r²SCAN with spin–orbit coupling", "program": "dft", "known_error": "In our tests on 11 semiconductors with no atom heavier than tellurium, r²SCAN's split-off energies were typically 5% under the measured ones (in Carrier and Wei, arXiv:cond-mat/0403409), while its gaps are usually too narrow, and its spin splittings have had only one test against measurement (Sakano et al., arXiv:1205.3005)."}, "notes": ["The bands, and so the gap, were made self-consistent with spin–orbit coupling, with no atom moved.", "Coordinates of k are in the reciprocal axes of the conventional cell.", "The remaining notes are on the crystal's structure and ground state.", "In a wide-gap oxide of Ti, V, Nb, Ta, Mo or W, the gap in r²SCAN is typically 0 to 15% below the measured edge of absorption, by our tests."], "structure": {"cell": {"a": 5.104, "b": 4.813, "c": 5.705}, "sites": [["Sc", "2a", 0, 0, 0], ["Nb", "2b", 0.5, 0, 0.3667], ["O", "4c", 0.189, 0.2115, 0.2853], ["O", "4c", 0.337, 0.7397, 0.5658]], "relaxed_in": "r²SCAN", "starting_structure": "a calculated one from the Alexandria database"}, "values": {"r²SCAN_gap_without_the_coupling_eV": 3.82, "r²SCAN_gap_with_the_coupling_eV": 3.81, "valence_top_at": "Γ", "conduction_bottom_at": "near k = (0.08, 0, 0)", "valence_spin_splitting_meV": 0, "valence_spin_splitting_coefficient_α_eV_Å": "under 0.05", "conduction_spin_splitting_meV": 13, "conduction_spin_splitting_coefficient_α_eV_Å": 0.07}, "measured": ["Measured on ScNbO4 (monoclinic wolframite-type, P2/c): band gap 4.8 eV (powder, UV-vis diffuse reflectance).", "Measured on ScNbO4 (P2/c): optical gap 4.8 eV (from a fit with excitons, not a Tauc plot, at room temperature, by diffuse reflectance, on a powder)."], "ground_state": {"method": "r²SCAN", "program": "dft", "energy_above_hull_meV_per_atom": 14, "magnetic_order": "none"}, "notes_on_the_results": {"notes": ["Without the coupling, neither edge is a threefold level that lies clear of the other bands, so no split-off energy is given.", "Spins at the valence edge: the band's two branches lie within 1 meV of each other. Near Γ they have no splitting that is linear in k, or one with a coefficient under 0.05 eV Å.", "Spins at the conduction edge: the band's two branches lie 13 meV apart. The edge lies 0.103 Å⁻¹ from Γ, where time reversal makes them meet, and 3.7 meV lower than the band there. Near Γ they part by 2αk, with a linear coefficient α of 0.07 eV Å across [0 0 1] and next to nothing along it. The spins circle round the point at right angles to k, in Rashba's pattern. Their component along any one axis makes up at most 61% of their squared length, with each direction of k weighted by its splitting squared. By the same measure, Rashba's pattern makes up 99%.", "The remaining notes are on the crystal's structure and ground state.", "The crystal lies 14 meV per atom above another structure of this formula, one from the Materials Project in space group P2/c."]}, "run_times": {"this_property": ["r²SCAN+SOC single point with band energies (12 atoms, 72 k-points, with a search for the band edges over many further k-points): 24 s on 16 vCPUs (AMD EPYC)."]}}